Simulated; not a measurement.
{"formula": "SrO2", "space_group": "C2/c", "property": "point defect", "of": {"defect": "Cl on O's site"}, "method": {"name": "r²SCAN supercell at one k-point, searched from several starting structures in PBEsol, relaxed in VASP, given its energies by single points in our DFT code, corrected for its size, and set against HSE06's band edges", "program": "VASP 6.6.1 for the supercells' structures, with our DFT code for their energies, our DFT code for the band edges and the permittivity, and pydefect 0.10.1 for the correction", "known_error": "Twenty donors' levels were 0.15 eV from measured ones on average, but the seven deeper than 0.1 eV were 0.4 off and the worst 1.4; formation energies were 0.5 eV off for Schottky and Frenkel pairs, nearly all in halides, and a like calculation of neutral oxygen vacancies was 0.8 eV off. All those tests but the oxygen vacancies' had VASP's energies for the supercells, and not our DFT code's. The cells weren't relaxed again in our DFT code, which would usually change the energies only slightly. A capture's relaxation and emission peak are more sensitive to that."}, "notes": ["Charges from +1 to −1 were calculated, in a supercell of 54 atoms whose images lie 9.8 Å apart. There, at one mean-value k-point, away from Γ, VASP relaxed eleven defect structures with PBEsol, and then, with r²SCAN, the best at each charge that the defect held. A relaxation stops, often at its first step in the second functional, once it is predicted to gain under 4 meV more in the first or 8 meV in the second, and that gain is counted. One that runs out of steps may have up to 50 meV left. The size correction (after Kumagai and Oba) uses a static permittivity of 8.0 to 10.1 by axis.", "The remaining notes are on the crystal's structure and ground state.", "The gap in r²SCAN is typically 20 to 30% too narrow, by our tests."], "caution": "Some of these results are doubtful; see the notes after them.", "values": {"host_band_gap_eV": 5.18, "stable_charges": [1, 0, -1], "transition_levels": [{"charges": "+1/0", "above_valence_band_eV": 1.69, "below_conduction_band_eV": 3.49}, {"charges": "0/-1", "above_valence_band_eV": 2.12, "below_conduction_band_eV": 3.06}], "formation_energy_with_fermi_level_at_valence_band_top_eV": {"+1": 0.44, "0": 2.12, "-1": 4.24}, "formation_energy_with_fermi_level_in_mid_gap_eV": 1.65, "growth_for_these_energies": {"chemical_potentials_from_elements_at_0_K_eV": {"Cl": -1.57, "O": -0.34}, "in_equilibrium_with": ["solid SrO from the Materials Project", "solid Sr₄OCl₆ from the Materials Project"]}, "unpaired_electrons": {"+1": 0, "0": 1, "-1": 0}, "capture_of_a_carrier": {"charge_before": 0, "captures": "electron", "zero_phonon_line_eV": 3.06, "relaxation_energy_eV": 1.14, "mean_phonon_energy_meV": 52, "huang_rhys_factor": 21.8, "classical_barrier_to_nonradiative_capture_eV": 0.81, "emission_peak_if_radiative_eV": 1.92, "emission_width_at_300_K_eV": 0.66}}, "structure": {"cell": {"a": 7.45, "b": 3.738, "c": 7.242, "beta": 119.56}, "sites": [["Sr", "4e", 0, 0.1773, 0.25], ["O", "8f", 0.171, 0.3242, 0.0245]], "relaxed_in": "r²SCAN", "starting_structure": "a calculated one from the Open Quantum Materials Database"}, "ground_state": {"method": "r²SCAN", "program": "our DFT code", "energy_above_hull_meV_per_atom": 0, "magnetic_order": "none"}, "notes_on_the_results": {"notes": ["Aligned by the mean electrostatic potential, HSE06's valence-band top lies 0.87 eV below r²SCAN's, and its conduction-band bottom 0.72 eV above r²SCAN's, whose gap is 3.59 eV with the supercell's settings. Unless it is said below, a deep level stays put while those edges move, so its depth changes by that edge's shift.", "The formation energies and levels are from single points in our DFT code with r²SCAN, at the same k-point, on the structures that VASP relaxed: the perfect cell's and the defect's at charges of +1, 0 and −1. The elements' energies are our DFT code's too, as the chemical potentials are. The structures, the spins, the orbitals that decide which states count and the relaxation that follows a capture are VASP's. So are r²SCAN's own gap and band edges above, and the energy by which the perfect crystal traps a carrier, which therefore compares only roughly with the energies here.", "At a charge of +1, it has 5 Sr at 2.83 to 3.01 Å and 4 O at 2.91 to 3.42 Å, where O had 4 O at 1.49 to 3.43 Å and 4 Sr at 2.54 to 2.58 Å, and lies 0.4 Å off the site, and one O atom has moved 1.9 Å away from the defect's site. At a charge of 0, with one unpaired electron and 85% of the atoms' spin on two O, it has 5 Sr at 2.77 to 3.06 Å and 4 O at 2.81 to 3.38 Å, where O had 4 O at 1.49 to 3.43 Å and 5 Sr at 2.54 to 3.25 Å, and lies 0.3 Å off the site, and one O atom has moved 1.5 Å away from the defect's site. At a charge of −1, it has 5 Sr at 2.70 to 3.05 Å and 3 O at 2.75 to 3.27 Å, where O had 3 O at 1.49 to 3.43 Å and 4 Sr at 2.54 to 2.58 Å, and lies 0.3 Å off the site, and one O atom has moved 1.4 Å away from the defect's site.", "By these energies the crystal can't form from O₂ at 1000 K and 1 bar (−1.10 eV for O), so the growth that needs the least of that gas is taken, whether or not it is the best.", "At a charge of 0 the defect can capture an electron from the conduction-band bottom, which frees 3.06 eV. The atoms then move, by 4.1 amu^½ Å in mass-weighted distance, and give 1.14 eV to phonons, so the emission peaks at 1.92 eV. Of that relaxation, 0.35 eV is the correction for the cell's size, mostly for the ions' polarisation beyond it. The motion and its forces are only those within the cell. By the forces that set off that motion, the phonons' mean energy is 52 meV, and so the Huang–Rhys factor is 22. That makes the band 0.57 eV wide at half its height in the cold, and 0.66 eV at 300 K. The two states' parabolas cross 0.81 eV up, which is the classical barrier to capture without light. Any error in HSE06's gap passes into these energies. Stiff modes rule the phonons' mean energy, so the Huang–Rhys factor is a lower bound. The electron is taken from its band's edge, though by this method it first traps itself in this crystal, by 2.27 eV, which would lower the zero-phonon line by as much. In our tests in GaN, this method's emission peaks were 0.15 to 0.9 eV too low.", "Not every starting structure settled in the search for a distortion that traps a hole at a charge of −1, so a lower state at a charge of 0 may have been missed.", "These further numbers aren't settled. At a charge of 0 the search for a trapped hole found one that is bound by 2.41 eV, but without the hole that structure relaxes in PBEsol to 0.30 eV below the counted one at −1. The distortion that traps the hole costs 1.19 eV, so that its light would peak at 1.58 eV.", "With the Fermi level less than 0.94 eV below the conduction-band bottom its energy is below zero, so it would form until it had pushed the Fermi level back.", "Only the nearest neighbours are listed, so longer bonds may be left out. HSE06 often makes so wide a gap too narrow, by a few tenths of an eV or, in the widest, by over 2 eV, so levels may lie further from one edge or both than is given, and one just inside the true gap may be missed. The edges' error also passes into the formation energies of charged states, and of those with a shallow or localised carrier."]}, "run_times": {"this_property": ["Our DFT code, r²SCAN single point (6 atoms, 108 k-points): 5 s on 4 vCPUs (AMD EPYC).", "Our DFT code, HSE06 single point with band energies (6 atoms, 60 k-points, bands at 3 k-points): 16 s on 16 vCPUs (AMD EPYC).", "Our DFT code, r²SCAN single point with band energies (6 atoms, 240 k-points, bands at 4 k-points): 7 s on 4 vCPUs (AMD EPYC).", "Our DFT code, r²SCAN DFPT Γ-point phonons, permittivity and Born charges with their ground state (6 atoms, 108 k-points, further k-points of its own for the field's response): 12 s on 16 vCPUs (AMD EPYC).", "pydefect, finite-size charge corrections, 24 runs: 2 to 4 s each on 4 vCPUs (AMD EPYC), summing to 60 s.", "Our DFT code, r²SCAN single point, 4 runs (54 atoms, 1 k-point): from 17 s to 28 s (spin-polarised) on 4 vCPUs (Intel Xeon), summing to 80 s.", "Its runs, timed or not, include those on the perfect crystal, and any on an element, but not those behind its hull of competing phases."]}}